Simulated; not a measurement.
{"formula": "Y2CuFeO6", "space_group": "P2_1/c", "property": "a calculation that gave no result", "of": {"calculation": "magnetocrystalline anisotropy", "settings": {"functional": "r2SCAN", "self-consistent": false}}, "method": {"name": "magnetocrystalline anisotropy, for the crystal as relaxed in r²SCAN+U (U = 3 eV on Cu and 2.5 eV on Fe)", "program": "dft"}, "notes": ["The remaining notes are on the crystal's structure and ground state.", "In our tests on ten oxides and oxychlorides of divalent Cu, the gap in r²SCAN with a U missed measured ones by 0.4 eV on average, and was from 1.0 too narrow to 0.4 too wide.", "r²SCAN+U can choose the wrong magnetic order, or give one to a crystal that really has none.", "Where Cu is beyond divalent, the gap and the moments can be false: r²SCAN with a U gave both to LaCuO₃, whose films are paramagnetic metals (Wang et al., arXiv:2504.07369, 2025)."], "structure": {"cell": {"a": 5.22, "b": 5.797, "c": 8.98, "beta": 125.01}, "sites": [["Y", "4e", 0.2316, 0.0855, 0.752], ["Cu", "2a", 0, 0, 0], ["Fe", "2d", 0.5, 0, 0.5], ["O", "4e", 0.1566, 0.1669, 0.449], ["O", "4e", 0.2543, 0.6887, 0.4441], ["O", "4e", 0.365, 0.037, 0.2531]], "relaxed_in": "r²SCAN+U (U = 3 eV on Cu and 2.5 eV on Fe)", "starting_structure": "a calculated one from the Alexandria database"}, "ground_state": {"method": "r²SCAN+U", "program": "dft", "energy_above_hull_meV_per_atom": 33, "magnetic_order": "ferrimagnetic"}, "notes_on_the_results": {"notes": ["The anisotropy is not settled, since the spins' response to spin–orbit coupling comes out unstable. An unstable response may be the method's fault, or the calculated collinear order may be no minimum."]}, "run_times": {"this_calculation": ["r²SCAN single point with force-theorem magnetic anisotropy, stopped by an error, 3 runs (20 atoms, 80 k-points, spin-polarised): 41 to 92 s each on 16 vCPUs (AMD EPYC), summing to 3.2 min."]}}